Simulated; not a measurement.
{"formula": "YRhF6", "space_group": "R-3", "property": "elastic stiffness", "method": {"name": "r²SCAN, from the stresses under strains of about 1% with the atoms relaxed, at 0 K", "program": "dft", "known_error": "In our tests of r²SCAN on semiconductors and insulators without moments, the bulk modulus was typically 6% from the measured one (167 crystals), and the shear modulus 4%, mostly too high (57)."}, "notes": ["The constants are the independent ones, in Voigt's notation, with x along a and y in the plane of a and b.", "The first three moduli are a polycrystal's, as Hill's means of Reuss's and Voigt's bounds, and they give the sound speeds and the Debye temperature. The hydrostatic bulk modulus is a single crystal's, in the limit of zero pressure. The minimum conductivity is Cahill's estimate of what vibrations alone would carry in the same solid fully disordered, at high temperature, and isn't the crystal's.", "An elastically stable crystal can still have unstable vibrations.", "The remaining notes are on the crystal's structure and ground state.", "In our tests on compounds of Rh, Ir, Pd, Pt or Au with oxygen or a halogen, the gap in r²SCAN was typically 30 to 50% narrower than HSE06's, which may itself be too wide."], "caution": "Some of these results are doubtful; see the notes after them.", "values": {"bulk_modulus_GPa": 17.4, "shear_modulus_GPa": 19.9, "young_modulus_GPa": 43.2, "poisson_ratio": 0.09, "elastically_stable": true, "elastic_constants_GPa": {"C11": 35.4, "C12": -7.7, "C13": 19.4, "C33": 63.9, "C44": 37.9, "C14": -17.3, "C15": -5.4}, "density_g_per_cm3": 4.33, "hydrostatic_bulk_modulus_GPa": 13.0, "bulk_modulus_bounds_GPa": [13.0, 21.9], "shear_modulus_bounds_GPa": [13.4, 26.4], "universal_anisotropy_index": 5.5, "bulk_over_shear_modulus": 0.88, "young_moduli_along_x_y_z_GPa": [19.7, 19.7, 36.7], "linear_compressibilities_along_x_y_z_per_TPa": [43.7, 43.7, -10.9], "longitudinal_sound_speed_km_per_s": 3.18, "transverse_sound_speed_km_per_s": 2.14, "mean_sound_speed_km_per_s": 2.34, "debye_temperature_K": 285, "minimum_lattice_thermal_conductivity_W_per_m_K": 0.69}, "structure": {"cell": {"a": 5.273, "c": 14.603}, "sites": [["Y", "3a", 0, 0, 0], ["Rh", "3b", 0, 0, 0.5], ["F", "18f", 0.0213, 0.374, 0.2464]], "relaxed_in": "r²SCAN", "starting_structure": "a calculated one from the Alexandria database"}, "ground_state": {"method": "r²SCAN", "program": "dft", "energy_above_hull_meV_per_atom": 67, "magnetic_order": "none"}, "notes_on_the_results": {"notes": ["The crystal is so anisotropic that its polycrystal's moduli are only a rough guide."]}, "run_times": {"this_property": ["r²SCAN relaxation in a fixed cell for the elastic constants, 4 runs (8 atoms, 196 k-points, 4 steps): 8 to 13 s each on 16 vCPUs (AMD EPYC), summing to 42 s.", "r²SCAN relaxation in a fixed cell for the elastic constants (8 atoms, 196 k-points, 1 step): 8 s on 4 vCPUs (AMD EPYC).", "Together these used 12 vCPU-minutes."]}}